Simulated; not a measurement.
{"formula": "Ca2CrTiO6", "space_group": "P2_1/c", "property": "relaxed structure and formation energy", "method": {"name": "r²SCAN+U (U = 1 eV on Cr and 1.4 eV on Ti)", "program": "dft", "known_error": "On oxides and halides with a U in our tests, it missed measured formation enthalpies by 0.03 eV per atom and volumes by 1% on average. Its competing phases and elements may have used any of our builds. Put on one zero, their energies agreed within 0.13 meV per atom in nine of ten, but about one magnetic run in fifty ended in another state."}, "notes": ["A learned potential took the relaxation's first steps, and DFT finished it. No distortion of lower symmetry was looked for, except any that an order of spins or orbitals brings, so the crystal may be unstable against one.", "The hull is built from a list of measured and predicted phases of these elements, in the same method. Most of those were relaxed by a learned potential and then loosely by DFT, which in a few left the potential's cell as it was.", "The energies of the metals with a U, and of O₂, F₂ and Cl₂, each have a shift that is fitted to measured formation enthalpies.", "A label such as O1 counts that element's sites, in the structure's order.", "The formation energy is relative to fcc Ca, Cr's fitted energy, Ti's fitted energy and O₂'s fitted energy.", "Our list of phases has no other structure of this formula, so none was compared.", "r²SCAN+U can choose the wrong magnetic order, or give one to a crystal that really has none."], "caution": "Some of these results are doubtful; see the notes after them.", "values": {"formation_energy_eV_per_atom": -3.047, "energy_above_hull_meV_per_atom": 23, "band_gap_eV": 0.66, "gap_is_direct": false, "least_direct_gap_eV": 0.77, "density_g_per_cm3": 4.23, "volume_Å3_per_atom": 10.83, "magnetic_order": "ferromagnetic", "kind_of_order_is_decided_in_this_method": true, "net_moment_μB_per_formula_unit": 2.0, "dimensions_of_bonding": 3, "is_polar": false, "nearest_neighbours_Å": {"Cr–O": 1.88, "Ti–O": 1.93, "Ca–O": 2.34}, "neighbours": {"Ca": "10 O (8 at 2.34 to 2.63 and 2 at 3.02 to 3.04 Å) [2 more O at 3.21 to 3.22 Å]", "Cr": "6 O (2 at 1.88, 2 at 1.90 and 2 at 1.96 Å) [CrO₆ octahedron]", "Ti": "6 O (2 at 1.93, 2 at 1.95 and 2 at 1.98 Å) [TiO₆ octahedron]", "O1": "1 Cr at 1.88 Å, 1 Ti at 1.95 Å (Cr–O–Ti 156°) and 4 Ca (2 at 2.34 to 2.44 and 2 at 3.02 to 3.04 Å)", "O2": "1 Ti at 1.93 Å, 1 Cr at 1.96 Å (Ti–O–Cr 156°) and 3 Ca (1 at 2.35, 1 at 2.55 and 1 at 2.63 Å)", "O3": "1 Cr at 1.90 Å, 1 Ti at 1.98 Å (Cr–O–Ti 156°) and 3 Ca (1 at 2.37, 1 at 2.56 and 1 at 2.63 Å)"}, "shortest_distances_of_other_pairs_Å": {"Ca–Cr": 3.12, "Ca–Ti": 3.12, "Ca–Ca": 3.74, "Cr–Ti": 3.75}, "lowest_mixture_of_other_formulas": [{"formula": "CaTiO3", "space_group": "Pnma", "share_of_atoms": 0.5, "formation_energy_eV_per_atom": -3.455, "structure_is_from": "the Materials Project"}, {"formula": "CaCr2O4", "space_group": "Pnma", "share_of_atoms": 0.233, "formation_energy_eV_per_atom": -2.708, "structure_is_from": "the Materials Project"}, {"formula": "CaCrO4", "space_group": "I4_1/amd", "share_of_atoms": 0.2, "formation_energy_eV_per_atom": -2.456, "structure_is_from": "the Materials Project"}, {"formula": "CaO", "space_group": "Fm-3m", "share_of_atoms": 0.067, "formation_energy_eV_per_atom": -3.293, "structure_is_from": "the Materials Project"}], "energy_above_that_mixture_meV_per_atom": 23}, "structure": {"cell": {"a": 5.324, "b": 5.418, "c": 9.209, "beta": 125.38}, "sites": [["Ca", "4e", 0.2577, 0.0403, 0.7494], ["Cr", "2a", 0, 0, 0], ["Ti", "2d", 0.5, 0, 0.5], ["O", "4e", 0.1729, 0.0159, 0.2452], ["O", "4e", 0.2527, 0.7109, 0.0392], ["O", "4e", 0.3202, 0.2075, 0.0372]], "relaxed_in": "r²SCAN+U (U = 1 eV on Cr and 1.4 eV on Ti)", "before_relaxation": {"source": "a calculated one from the Alexandria database", "space_group": "P2_1/c", "cell": {"a": 5.393, "b": 5.461, "c": 9.31, "beta": 125.24}, "sites": [["Ca", "4e", 0.2596, 0.0405, 0.75], ["Cr", "2a", 0, 0, 0], ["Ti", "2d", 0.5, 0, 0.5], ["O", "4e", 0.1721, 0.0175, 0.2469], ["O", "4e", 0.2451, 0.7158, 0.0387], ["O", "4e", 0.3316, 0.2144, 0.0413]]}}, "notes_on_the_results": {"notes": ["Through its 10 O, Ca shares faces with 2 Ca, 2 Cr and 2 Ti, edges with 4 Ca, 2 Cr and 2 Ti, and corners with 8 Ca. Through its 6 O, Cr shares faces with 4 Ca, edges with 4 Ca, and corners with 6 Ti. Through its 6 O, Ti shares faces with 4 Ca, edges with 4 Ca, and corners with 6 Cr.", "Occupations of the d shells' natural orbitals, out of 1 for each spin, with U = 1 eV on Cr and 1.4 eV on Ti: Cr, majority 0.97, 0.96, 0.42, 0.38, 0.35 and minority 0.33, 0.31, 0.21, 0.16, 0.15; Ti, majority 0.30, 0.28, 0.20, 0.19, 0.18 and minority 0.29, 0.28, 0.19, 0.18, 0.16.", "The electrons with a U may settle in several states, and this is the lowest that a search found in this cell.", "The band gap is indirect, from the zone-boundary point k = (0.5, 0.5, −0.5) to Γ. Both edges of the gap belong to the majority spin. The least direct gap within one spin lies at the zone-boundary point k = (0.5, 0, −1). Here k is in the reciprocal axes of the conventional cell.", "In our tests on oxides of tetravalent or pentavalent Cr, so narrow a gap in r²SCAN with a U was typically a quarter of HSE06's. So it may be several times too narrow, though the only one that we could set against measurement was too wide."]}, "run_times": {"relaxation_and_ground_state": ["The learned potential PET-OMat, first guess at the structure, which DFT may not use (20 atoms): 8 s on 4 vCPUs (Intel Xeon).", "r²SCAN+U single point, 7 runs (20 atoms): from 15 s (24 k-points, spin-polarised, light settings) to 31 s (48 k-points, spin-polarised) on 4 vCPUs (AMD EPYC), summing to 2.7 min.", "r²SCAN+U single point, 18 runs (spin-polarised): from 12 s (20 atoms, 96 k-points, light settings) to 2.6 min (80 atoms, 48 k-points) on 16 vCPUs (AMD EPYC), summing to 15 min.", "r²SCAN+U search for the lowest filling of the orbitals, 2 runs (20 atoms, 12 k-points, spin-polarised, light settings): 13 s to 4.3 min each on 4 vCPUs (AMD EPYC).", "r²SCAN+U relaxation, 2 runs (spin-polarised): 38 s (20 atoms, 96 k-points, 7 steps) and 67 s (40 atoms, 48 k-points, 4 steps) on 16 vCPUs (AMD EPYC).", "r²SCAN+U single point with band energies, 2 runs (20 atoms, 192 k-points, spin-polarised): 31 s (bands at 36 k-points) and 57 s (bands at 181 k-points) on 16 vCPUs (AMD EPYC).", "Together these used 5.4 vCPU-hours."]}}